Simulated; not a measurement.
{"formula": "K8Au2OSe", "space_group": "Cmmm", "property": "orbital make-up of the electronic states", "method": {"name": "r²SCAN, with Löwdin's projections of the states", "program": "our DFT code", "known_error": "In our tests on 61 crystals, our DFT code and VASP agreed within 0.05 eV on a centre and 1 point on a share nine times in ten, but another choice of orbitals often changes a share by 10 to 60% of itself, and typically moves a centre by 0.1 eV, or by 0.3 for an early metal's d and 0.7 for a metal's p."}, "notes": ["Our DFT code projects the states on free atoms' orbitals, made orthogonal by Löwdin's method, and our own script averages over energy, so counts and shares are approximate.", "A shell's centre is the mean energy of the middle 80% of its filled states, over all its element's atoms, and its marks are the means around their 10% and 90% points. Its count includes its share of the bonds, so a formally empty shell has one too.", "What a shell has below the lowest energy that is counted, as in the 2s bands of N, O and F, is left out, so its count can be short.", "Energies are from the Fermi level, and states are counted down to −12 eV, or −17 for K 3p. A shell may have gaps between its marks, so its centre is a mean and needn't be a level. Weight in a distant band can pull a mark far out, and the centre too.", "Densities of states are of both spins, and are converged to about 5%, except beside narrow peaks and in dips. Those at the Fermi level are averaged over about 0.1 eV, so beside a steep edge they take in its tail.", "The empty d shell of K isn't projected on, though those of Ca, Sr and Ba are. So the other atoms' figures take in part of that weight, and can read up to about a fifth higher than they would beside one of those three.", "These states are calculated without spin–orbit coupling, which would split Au 5d and Se 4p."], "caution": "Some of these results are doubtful; see the notes after them.", "values": {"filled_shells": {"K 3p": {"electrons_per_atom": 5.9, "centre_eV": -15.39, "lower_mark_eV": -16.1, "upper_mark_eV": -14.9}, "Au 5d": {"electrons_per_atom": 9.9, "centre_eV": -3.92, "lower_mark_eV": -4.5, "upper_mark_eV": -3.5}, "O 2p": {"electrons_per_atom": 5.4, "centre_eV": -1.7, "lower_mark_eV": -1.9, "upper_mark_eV": -1.6}, "Se 4p": {"electrons_per_atom": 5.3, "centre_eV": -2.23, "lower_mark_eV": -2.4, "upper_mark_eV": -1.9}}, "states_at_the_fermi_level_per_eV_per_atom": 0.28, "mean_states_per_eV_per_atom_in_ranges_from_the_fermi_level": {"−1.5 to 0 eV": 0.11, "−0.3 to 0 eV": 0.31, "0 to 0.3 eV": 0.26, "0 to 1.5 eV": 0.45}, "shares_at_the_fermi_level_percent": {"Se 4p": 5, "O 2p": 4, "the rest": 91}, "states_at_the_fermi_level_per_eV_per_atom_of_its_element": {"Au 5d": 0.006, "O 2p": 0.12, "Se 4p": 0.17}}, "structure": {"cell": {"a": 10.413, "b": 10.951, "c": 8.73}, "sites": [["K", "4i", 0, 0.2674, 0], ["K", "4j", 0, 0.1975, 0.5], ["K", "8o", 0.3187, 0, 0.2097], ["Au", "4k", 0, 0, 0.166], ["O", "2b", 0.5, 0, 0], ["Se", "2c", 0.5, 0, 0.5]], "relaxed_in": "r²SCAN", "starting_structure": "a calculated one from the Alexandria database"}, "ground_state": {"method": "r²SCAN", "program": "our DFT code", "energy_above_hull_meV_per_atom": 80, "magnetic_order": "none"}, "notes_on_the_results": {"notes": ["Within 1.5 eV of the Fermi level the density of states, per eV and atom and averaged over about 0.1 eV, is highest (0.61) at +1.30 eV. Unaveraged, it is under 0.002, as in a gap or a very light band, from about −1.52 to −0.67 eV.", "The rest of the states lies in shells that aren't named, such as most elements' outer s, or in no orbital, as between the atoms. At the Fermi level it is so large that the named shells are a poor description. Most metals' empty p shells aren't projected on, so their neighbours' counts and shares take in part of that weight.", "The remaining notes are on the crystal's structure and ground state.", "The crystal's relaxation began in space group P2/m with 12 atoms in the primitive cell, and ended within 0.03 Å of the higher symmetry of space group Cmmm."]}, "run_times": {"this_property": ["Our DFT code, r²SCAN single point with density of states (12 atoms, 100 k-points, 648-point k-mesh for the density of states): 81 s on 16 vCPUs (Intel Xeon)."]}}